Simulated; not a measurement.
{"material": "amorphous Al₀.₆B₀.₄O₁.₅ on Si", "family": "amorphous insulators on silicon, germanium and other cubic channels", "design": {"channel": "Si", "host": "Al", "guest": "B", "share": 0.4, "nitrogen": 0}, "what": "one periodic stack of amorphous Al₀.₆B₀.₄O₁.₅ and Si(001), with two interfaces", "formula": "Al34B22O100Si88", "method": "A stack is periodic, with two abrupt interfaces on Si(001), and has no native oxide, interlayer, hydrogen or fixed charge. The insulator has just enough extra anions to take the electrons of the faces' cut bonds. The insulator was melted and quenched between the faces by the learned potential PET-MAD, with every mass set to 25 u, under restraints that keep the channel whole, its back bonds free of anions, the anions apart and the film unpolarised. Then r²SCAN relaxed it for up to about eight steps at one k-point, with the channel's inner planes held, and lined up the two sides by the potentials at their atoms. The insulator's edges are medians over 6 cells of the glass alone, which PET-MAD quenched and r²SCAN relaxed. They are from PBE0 with 1/ε∞ of exact exchange, in one snapshot of PET-MAD's zero-point and 300 K vibrations. The channel's edges are HSE06's at r²SCAN's lattice, with the valence edge raised as spin–orbit coupling raises r²SCAN's. The code is our DFT code, but for the channel's lattice and spin–orbit shift and the glass's ε∞, which are VASP's.", "check_against_measurements": {"summary": "This method failed its check, against internal photoemission from one group on 12 channels and photoemission from seven groups on silicon. Between channels, a change in the insulator's conduction edge over the channel's valence edge was 0.68 eV off (root mean square), where 0.5 was allowed and predicting no change gives 0.70. A change of insulator was 0.69 eV off for electrons, against 0.64, and 0.87 for holes, against 0.92. Without silica, both were about twice as far off as predicting no change. Against internal photoemission, the conduction edges of insulators other than silica lay 0.5 eV too low on silicon, on average, and 0.5 eV too high on germanium. Barriers for holes were 0.7 eV too high on average, and Al₂O₃'s and HfO₂'s on silicon 0.9 to 2.3 eV too high. Nine of the alloy channels weren't compared, SiGe among them. The channel's gap, which the barrier for electrons subtracts, is unchecked, as are the density, the permittivity and the bonds.", "properties": {}}, "caveats": ["The potential feels no long-range field, and it sets where the ions near the interface end up, and so the interface's dipole. Melting eight pairs again in r²SCAN moved their mean barriers by up to 0.7 eV, and the standard errors leave that out.", "A stack has a gap if r²SCAN gives it over 0.3 eV at its one k-point. The others are averaged in, and the mean is unsound if they are the majority.", "By our own rule, a cell is partly crystallised if its cations' strongest Bragg peak is over half a perfect crystal's. Glassy ones have 0.15 to 0.4 of it, and some lie between.", "The hybrid's gaps of these glasses can miss those of real films by about 2 eV either way. Silica's is 9.9 eV against a measured 8.9 (Afanas'ev and Stesmans, 2000)."], "why_null": "On silicon, melts by this potential put the conduction edges of Al₂O₃, AlN and ZrO₂ 0.9 to 1.7 eV below those from internal photoemission, so such melts' barriers are left null where the cations are mostly Al or mostly Zr.", "against_photoemission": "This very pair wasn't compared. In the check's Al₂O₃ on Si, the insulator's conduction edge over the channel's valence edge is 1.37 eV below the median of 4 series of measurements (whose values span 0.6 eV), and the barrier for holes is 1.87 eV above the median of 6 series of measurements (whose values span 1.0 eV). This design may miss by another amount.", "this_stack": {"electron_barrier_ev": null, "hole_barrier_ev": null, "r2scan_gap_at_one_k_point_ev": 1.231}, "mean_of_all_stacks": {"electron_barrier_ev": null, "hole_barrier_ev": null, "percent_with_a_gap": 90.0}, "partly_crystallised": false, "strongest_bragg_peak_of_the_cations": 0.162, "mean_atom_of_the_channel_faces": {"bonds_to_insulator_anions": 2.0, "bonds_to_insulator_cations": 0.0, "bonds_along_the_face": 0.0, "share_with_under_four_bonds": 0.0}, "largest_force_left_ev_angstrom": 0.655, "quench_ps": 14.1, "structure_from_learned_potential": {"lattice_angstrom": [[10.88, 0.0, 0.0], [0.0, 10.88, 0.0], [0.0, 0.0, 32.717]], "sites_fractional": [["Si", 0.0168, 0.0281, 0.4163], ["Si", 0.2315, 0.2279, 0.4177], ["Si", 0.972, 0.466, 0.4161], ["Si", 0.2611, 0.7643, 0.4166], ["Si", 0.4698, 0.9706, 0.4175], ["Si", 0.7682, 0.2585, 0.4122], ["Si", 0.5209, 0.5171, 0.4103], ["Si", 0.7326, 0.7258, 0.415], ["Si", 0.1237, 0.3691, 0.3756], ["Si", 0.3719, 0.12, 0.3757], ["Si", 0.1209, 0.876, 0.3763], ["Si", 0.3679, 0.6231, 0.3744], ["Si", 0.6251, 0.3684, 0.3723], ["Si", 0.8795, 0.1246, 0.3713], ["Si", 0.625, 0.8754, 0.3766], ["Si", 0.8772, 0.6201, 0.375], ["Si", 0.002, 0.2508, 0.3312], ["Si", 0.2474, 0.9975, 0.333], ["Si", 0.9995, 0.7494, 0.334], ["Si", 0.2457, 0.4969, 0.3335], ["Si", 0.496, 0.245, 0.333], ["Si", 0.7482, 0.9983, 0.3333], ["Si", 0.4988, 0.7499, 0.3335], ["Si", 0.7499, 0.4992, 0.3322], ["Si", 0.125, 0.125, 0.291], ["Si", 0.375, 0.375, 0.291], ["Si", 0.125, 0.625, 0.291], ["Si", 0.375, 0.875, 0.291], ["Si", 0.625, 0.125, 0.291], ["Si", 0.875, 0.375, 0.291], ["Si", 0.625, 0.625, 0.291], ["Si", 0.875, 0.875, 0.291], ["Si", 0.0, 0.0, 0.2494], ["Si", 0.25, 0.25, 0.2494], ["Si", 0.0, 0.5, 0.2494], ["Si", 0.25, 0.75, 0.2494], ["Si", 0.5, 0.0, 0.2494], ["Si", 0.75, 0.25, 0.2494], ["Si", 0.5, 0.5, 0.2494], ["Si", 0.75, 0.75, 0.2494], ["Si", 0.125, 0.375, 0.2078], ["Si", 0.375, 0.125, 0.2078], ["Si", 0.125, 0.875, 0.2078], ["Si", 0.375, 0.625, 0.2078], ["Si", 0.625, 0.375, 0.2078], ["Si", 0.875, 0.125, 0.2078], ["Si", 0.625, 0.875, 0.2078], ["Si", 0.875, 0.625, 0.2078], ["Si", 0.0, 0.25, 0.1663], ["Si", 0.25, 0.0, 0.1663], ["Si", 0.0, 0.75, 0.1663], ["Si", 0.25, 0.5, 0.1663], ["Si", 0.5, 0.25, 0.1663], ["Si", 0.75, 0.0, 0.1663], ["Si", 0.5, 0.75, 0.1663], ["Si", 0.75, 0.5, 0.1663], ["Si", 0.125, 0.125, 0.1247], ["Si", 0.375, 0.375, 0.1247], ["Si", 0.125, 0.625, 0.1247], ["Si", 0.375, 0.875, 0.1247], ["Si", 0.625, 0.125, 0.1247], ["Si", 0.875, 0.375, 0.1247], ["Si", 0.625, 0.625, 0.1247], ["Si", 0.875, 0.875, 0.1247], ["Si", 0.002, 0.0024, 0.0809], ["Si", 0.2478, 0.2508, 0.0815], ["Si", 0.9992, 0.5056, 0.0814], ["Si", 0.2455, 0.755, 0.0827], ["Si", 0.5007, 0.0038, 0.0844], ["Si", 0.748, 0.2495, 0.0832], ["Si", 0.4997, 0.5041, 0.0824], ["Si", 0.7488, 0.7509, 0.0838], ["Si", 0.1232, 0.379, 0.0388], ["Si", 0.3909, 0.1368, 0.0418], ["Si", 0.136, 0.8864, 0.0377], ["Si", 0.3695, 0.6308, 0.0417], ["Si", 0.6314, 0.3814, 0.0417], ["Si", 0.8673, 0.1227, 0.0404], ["Si", 0.6244, 0.8776, 0.0442], ["Si", 0.8785, 0.6432, 0.0402], ["Si", 0.9677, 0.2733, 0.0015], ["Si", 0.3004, 0.9907, 0.9995], ["Si", 0.0042, 0.7696, 0.9957], ["Si", 0.2726, 0.4868, 0.9979], ["Si", 0.4905, 0.2847, 0.9973], ["Si", 0.722, 0.0117, 0.9986], ["Si", 0.4847, 0.7715, 0.0035], ["Si", 0.776, 0.4902, 0.0018], ["O", 0.64, 0.2713, 0.6398], ["O", 0.783, 0.1508, 0.5733], ["Al", 0.766, 0.2797, 0.6004], ["O", 0.4571, 0.7279, 0.8153], ["O", 0.5196, 0.2821, 0.9486], ["Al", 0.6255, 0.1688, 0.935], ["Al", 0.6848, 0.9922, 0.6405], ["Al", 0.0015, 0.7445, 0.8678], ["O", 0.742, 0.96, 0.9522], ["O", 0.9638, 0.4603, 0.8247], ["B", 0.5735, 0.0744, 0.7824], ["Al", 0.1329, 0.0887, 0.6963], ["Al", 0.5791, 0.9015, 0.7298], ["Al", 0.9309, 0.1719, 0.7432], ["Al", 0.7641, 0.5222, 0.5407], ["O", 0.5192, 0.2346, 0.5053], ["O", 0.2254, 0.3914, 0.8649], ["B", 0.4697, 0.6068, 0.8168], ["O", 0.0415, 0.6684, 0.8198], ["O", 0.7676, 0.0911, 0.6697], ["Al", 0.4027, 0.8689, 0.7986], ["O", 0.6681, 0.2871, 0.7319], ["B", 0.8475, 0.2051, 0.8955], ["O", 0.9079, 0.0897, 0.9054], ["O", 0.594, 0.1005, 0.8885], ["O", 0.9012, 0.2748, 0.8639], ["B", 0.3044, 0.3136, 0.5796], ["Al", 0.6827, 0.7383, 0.6875], ["O", 0.5054, 0.0157, 0.4644], ["O", 0.0617, 0.6471, 0.9758], ["Al", 0.7909, 0.0052, 0.5538], ["O", 0.8802, 0.3888, 0.9853], ["O", 0.2905, 0.6463, 0.7465], ["O", 0.491, 0.5165, 0.6134], ["B", 0.9793, 0.7637, 0.7089], ["O", 0.653, 0.5386, 0.4986], ["B", 0.5364, 0.4898, 0.4938], ["B", 0.9925, 0.5581, 0.4974], ["Al", 0.3667, 0.7381, 0.7099], ["O", 0.2412, 0.2657, 0.9244], ["O", 0.8465, 0.7269, 0.7121], ["B", 0.782, 0.7098, 0.7507], ["O", 0.715, 0.1827, 0.4499], ["Al", 0.5609, 0.5643, 0.6559], ["O", 0.7563, 0.9093, 0.5991], ["O", 0.5285, 0.777, 0.503], ["B", 0.586, 0.387, 0.7214], ["B", 0.1795, 0.3505, 0.9005], ["Al", 0.352, 0.2813, 0.7254], ["O", 0.3786, 0.5174, 0.8096], ["B", 0.0163, 0.1235, 0.927], ["O", 0.2731, 0.3014, 0.5409], ["Al", 0.5266, 0.1813, 0.8514], ["O", 0.5862, 0.5585, 0.8276], ["Al", 0.1727, 0.2087, 0.7787], ["O", 0.2825, 0.0741, 0.9581], ["O", 0.2013, 0.7072, 0.4584], ["O", 0.8948, 0.2723, 0.7011], ["O", 0.1705, 0.9729, 0.664], ["O", 0.3683, 0.8645, 0.4276], ["O", 0.9942, 0.6023, 0.8955], ["O", 0.2895, 0.326, 0.7826], ["Al", 0.5284, 0.4173, 0.5757], ["O", 0.4671, 0.4537, 0.5265], ["O", 0.4355, 0.9838, 0.5562], ["O", 0.9397, 0.9921, 0.4573], ["O", 0.6293, 0.4628, 0.6925], ["O", 0.9172, 0.9461, 0.5282], ["O", 0.0267, 0.8058, 0.6735], ["O", 0.3911, 0.8774, 0.985], ["B", 0.22, 0.1451, 0.9321], ["Al", 0.0937, 0.5526, 0.9358], ["O", 0.5321, 0.0459, 0.6205], ["B", 0.2146, 0.8716, 0.8418], ["O", 0.2338, 0.8265, 0.8019], ["O", 0.6002, 0.1934, 0.7985], ["O", 0.1253, 0.1258, 0.4294], ["Al", 0.9007, 0.3053, 0.8102], ["O", 0.8968, 0.3086, 0.6318], ["Al", 0.7409, 0.5293, 0.8143], ["O", 0.877, 0.834, 0.8782], ["O", 0.5594, 0.701, 0.9677], ["O", 0.7595, 0.2515, 0.9179], ["O", 0.0397, 0.7551, 0.7438], ["O", 0.6205, 0.6251, 0.419], ["O", 0.6676, 0.7647, 0.745], ["B", 0.9634, 0.2745, 0.6644], ["O", 0.6286, 0.123, 0.9871], ["O", 0.0233, 0.2666, 0.7763], ["O", 0.4747, 0.3805, 0.739], ["O", 0.3803, 0.3865, 0.9993], ["O", 0.5098, 0.3465, 0.8576], ["O", 0.8093, 0.6321, 0.7805], ["O", 0.5464, 0.56, 0.9139], ["Al", 0.7385, 0.2379, 0.6835], ["O", 0.4831, 0.4702, 0.4568], ["O", 0.4351, 0.2854, 0.5895], ["O", 0.0479, 0.6653, 0.5093], ["O", 0.9632, 0.8644, 0.9601], ["Al", 0.8639, 0.9176, 0.922], ["O", 0.6918, 0.6634, 0.64], ["O", 0.9068, 0.5029, 0.5213], ["O", 0.011, 0.1914, 0.9613], ["O", 0.2422, 0.5162, 0.9501], ["B", 0.1131, 0.7468, 0.4857], ["O", 0.2518, 0.4061, 0.709], ["B", 0.0429, 0.5471, 0.8086], ["O", 0.2478, 0.7748, 0.6775], ["O", 0.7264, 0.6805, 0.5524], ["O", 0.1234, 0.0901, 0.9101], ["Al", 0.2315, 0.3303, 0.661], ["O", 0.2426, 0.1571, 0.7317], ["O", 0.6153, 0.0472, 0.7451], ["Al", 0.3554, 0.3624, 0.835], ["Al", 0.3803, 0.3063, 0.5014], ["Al", 0.1545, 0.7037, 0.7747], ["Al", 0.6772, 0.7635, 0.5961], ["O", 0.0607, 0.397, 0.9126], ["Al", 0.6026, 0.4688, 0.8764], ["Al", 0.514, 0.9287, 0.5132], ["O", 0.1271, 0.5265, 0.7789], ["B", 0.978, 0.9348, 0.4931], ["B", 0.4926, 0.9504, 0.5908], ["O", 0.7117, 0.5438, 0.96], ["O", 0.0871, 0.8686, 0.4878], ["B", 0.2824, 0.0834, 0.8378], ["B", 0.7035, 0.2604, 0.7763], ["O", 0.8638, 0.3663, 0.4267], ["O", 0.8115, 0.1837, 0.779], ["O", 0.7677, 0.4887, 0.8677], ["O", 0.2335, 0.3569, 0.6101], ["O", 0.4275, 0.8608, 0.7425], ["O", 0.2968, 0.2861, 0.4567], ["Al", 0.616, 0.1288, 0.4859], ["O", 0.0239, 0.5127, 0.4596], ["O", 0.1773, 0.1043, 0.8177], ["O", 0.1372, 0.8325, 0.8695], ["O", 0.5333, 0.835, 0.5986], ["O", 0.3644, 0.178, 0.8442], ["B", 0.1516, 0.8506, 0.6715], ["O", 0.5037, 0.0007, 0.8059], ["O", 0.6355, 0.8887, 0.6793], ["O", 0.6625, 0.0047, 0.5192], ["O", 0.5073, 0.6788, 0.6895], ["B", 0.604, 0.6009, 0.9475], ["Al", 0.6671, 0.7088, 0.5003], ["Al", 0.2795, 0.488, 0.7603], ["O", 0.7485, 0.3745, 0.7953], ["Al", 0.9287, 0.4528, 0.8801], ["O", 0.0886, 0.2382, 0.6677], ["O", 0.3788, 0.241, 0.6709], ["O", 0.6978, 0.407, 0.572], ["Al", 0.4895, 0.2031, 0.6323], ["O", 0.77, 0.7523, 0.4623], ["O", 0.3099, 0.9605, 0.8482], ["O", 0.0154, 0.052, 0.7286]]}, "structure_after_r2scan": {"lattice_angstrom": [[10.88, 0.0, 0.0], [0.0, 10.88, 0.0], [0.0, 0.0, 32.717]], "sites_fractional": [["Si", 0.0203, 0.0311, 0.4149], ["Si", 0.2336, 0.228, 0.4161], ["Si", 0.9747, 0.468, 0.4149], ["Si", 0.2637, 0.767, 0.4162], ["Si", 0.4707, 0.9703, 0.4168], ["Si", 0.7721, 0.2637, 0.4118], ["Si", 0.523, 0.5222, 0.4104], ["Si", 0.736, 0.726, 0.4146], ["Si", 0.1263, 0.3711, 0.3755], ["Si", 0.374, 0.1202, 0.3753], ["Si", 0.1216, 0.8766, 0.3764], ["Si", 0.3695, 0.6253, 0.3745], ["Si", 0.6259, 0.3717, 0.373], ["Si", 0.8802, 0.1271, 0.3713], ["Si", 0.6275, 0.8762, 0.377], ["Si", 0.8781, 0.6198, 0.3744], ["Si", 0.0034, 0.2524, 0.3311], ["Si", 0.2483, 0.9974, 0.3328], ["Si", 0.0002, 0.7501, 0.3335], ["Si", 0.2476, 0.4984, 0.3331], ["Si", 0.4978, 0.2468, 0.333], ["Si", 0.7495, 0.9997, 0.3331], ["Si", 0.5006, 0.7509, 0.3334], ["Si", 0.75, 0.4995, 0.3318], ["Si", 0.125, 0.125, 0.291], ["Si", 0.375, 0.375, 0.291], ["Si", 0.125, 0.625, 0.291], ["Si", 0.375, 0.875, 0.291], ["Si", 0.625, 0.125, 0.291], ["Si", 0.875, 0.375, 0.291], ["Si", 0.625, 0.625, 0.291], ["Si", 0.875, 0.875, 0.291], ["Si", 0.0, 0.0, 0.2494], ["Si", 0.25, 0.25, 0.2494], ["Si", 0.0, 0.5, 0.2494], ["Si", 0.25, 0.75, 0.2494], ["Si", 0.5, 0.0, 0.2494], ["Si", 0.75, 0.25, 0.2494], ["Si", 0.5, 0.5, 0.2494], ["Si", 0.75, 0.75, 0.2494], ["Si", 0.125, 0.375, 0.2078], ["Si", 0.375, 0.125, 0.2078], ["Si", 0.125, 0.875, 0.2078], ["Si", 0.375, 0.625, 0.2078], ["Si", 0.625, 0.375, 0.2078], ["Si", 0.875, 0.125, 0.2078], ["Si", 0.625, 0.875, 0.2078], ["Si", 0.875, 0.625, 0.2078], ["Si", 0.0, 0.25, 0.1663], ["Si", 0.25, 0.0, 0.1663], ["Si", 0.0, 0.75, 0.1663], ["Si", 0.25, 0.5, 0.1663], ["Si", 0.5, 0.25, 0.1663], ["Si", 0.75, 0.0, 0.1663], ["Si", 0.5, 0.75, 0.1663], ["Si", 0.75, 0.5, 0.1663], ["Si", 0.125, 0.125, 0.1247], ["Si", 0.375, 0.375, 0.1247], ["Si", 0.125, 0.625, 0.1247], ["Si", 0.375, 0.875, 0.1247], ["Si", 0.625, 0.125, 0.1247], ["Si", 0.875, 0.375, 0.1247], ["Si", 0.625, 0.625, 0.1247], ["Si", 0.875, 0.875, 0.1247], ["Si", 0.0046, 0.9972, 0.0815], ["Si", 0.2485, 0.248, 0.0812], ["Si", 0.9997, 0.5033, 0.0829], ["Si", 0.2492, 0.7513, 0.0834], ["Si", 0.5003, 0.0011, 0.0837], ["Si", 0.7493, 0.2463, 0.0836], ["Si", 0.5008, 0.5012, 0.0828], ["Si", 0.7462, 0.7526, 0.0837], ["Si", 0.122, 0.3785, 0.0397], ["Si", 0.3834, 0.1248, 0.0399], ["Si", 0.133, 0.8734, 0.0381], ["Si", 0.3713, 0.6268, 0.042], ["Si", 0.6275, 0.3734, 0.042], ["Si", 0.8699, 0.1165, 0.0417], ["Si", 0.6208, 0.8749, 0.0417], ["Si", 0.8739, 0.634, 0.0428], ["Si", 0.9626, 0.2754, 0.0049], ["Si", 0.2879, 0.9772, 0.9987], ["Si", 0.0132, 0.7348, 0.999], ["Si", 0.2735, 0.4817, 0.9997], ["Si", 0.4839, 0.2756, 0.999], ["Si", 0.7329, 0.0035, 0.998], ["Si", 0.4805, 0.7645, 0.0012], ["Si", 0.7701, 0.4869, 0.0043], ["O", 0.6515, 0.2644, 0.6411], ["O", 0.7762, 0.1199, 0.5866], ["Al", 0.7762, 0.2714, 0.6012], ["O", 0.4812, 0.7215, 0.8094], ["O", 0.5031, 0.2664, 0.9498], ["Al", 0.6202, 0.1752, 0.932], ["Al", 0.7134, 0.0017, 0.6328], ["Al", 0.027, 0.7417, 0.8673], ["O", 0.7644, 0.9225, 0.9573], ["O", 0.9901, 0.4592, 0.8221], ["B", 0.588, 0.0679, 0.7793], ["Al", 0.1488, 0.0844, 0.6955], ["Al", 0.6035, 0.9009, 0.7223], ["Al", 0.9456, 0.1701, 0.7413], ["Al", 0.7744, 0.5107, 0.5381], ["O", 0.525, 0.2359, 0.5059], ["O", 0.2406, 0.384, 0.8632], ["B", 0.4905, 0.5998, 0.8139], ["O", 0.0665, 0.6676, 0.8184], ["O", 0.7869, 0.0846, 0.6708], ["Al", 0.4277, 0.8575, 0.7907], ["O", 0.6811, 0.2844, 0.7318], ["B", 0.8282, 0.237, 0.8921], ["O", 0.8676, 0.1323, 0.9115], ["O", 0.599, 0.0942, 0.8874], ["O", 0.9032, 0.288, 0.8619], ["B", 0.3155, 0.31, 0.5784], ["Al", 0.7131, 0.7392, 0.6823], ["O", 0.5113, 0.0157, 0.4642], ["O", 0.0682, 0.606, 0.9814], ["Al", 0.7983, 0.997, 0.5519], ["O", 0.8695, 0.3828, 0.9861], ["O", 0.3123, 0.6481, 0.7437], ["O", 0.5143, 0.5055, 0.6124], ["B", 0.0046, 0.762, 0.7071], ["O", 0.6615, 0.5279, 0.4971], ["B", 0.5419, 0.486, 0.493], ["B", 0.0002, 0.558, 0.4964], ["Al", 0.3898, 0.732, 0.7049], ["O", 0.2283, 0.2276, 0.9142], ["O", 0.874, 0.7211, 0.7093], ["B", 0.8036, 0.7061, 0.7472], ["O", 0.7208, 0.1902, 0.4507], ["Al", 0.5851, 0.5585, 0.6539], ["O", 0.7697, 0.8933, 0.595], ["O", 0.5435, 0.7761, 0.505], ["B", 0.602, 0.3859, 0.7203], ["B", 0.1843, 0.3318, 0.8957], ["Al", 0.3653, 0.2791, 0.724], ["O", 0.3928, 0.5154, 0.8076], ["B", 0.9839, 0.1364, 0.9299], ["O", 0.2837, 0.2994, 0.5399], ["Al", 0.5396, 0.1761, 0.849], ["O", 0.6016, 0.5498, 0.8243], ["Al", 0.1874, 0.2096, 0.7777], ["O", 0.2518, 0.0496, 0.9559], ["O", 0.2071, 0.7068, 0.4583], ["O", 0.9073, 0.2704, 0.699], ["O", 0.1914, 0.9689, 0.664], ["O", 0.3687, 0.8672, 0.4299], ["O", 0.0227, 0.6011, 0.8951], ["O", 0.304, 0.3267, 0.78], ["Al", 0.5408, 0.4072, 0.5733], ["O", 0.4744, 0.4534, 0.5265], ["O", 0.4471, 0.9768, 0.5569], ["O", 0.9444, 0.9937, 0.4565], ["O", 0.6502, 0.4614, 0.6924], ["O", 0.9305, 0.9553, 0.5279], ["O", 0.0515, 0.7987, 0.671], ["O", 0.3842, 0.8694, 0.9834], ["B", 0.1876, 0.1169, 0.9293], ["Al", 0.1109, 0.5378, 0.9365], ["O", 0.5453, 0.039, 0.6205], ["B", 0.2383, 0.876, 0.8414], ["O", 0.2615, 0.831, 0.8007], ["O", 0.6169, 0.185, 0.797], ["O", 0.1276, 0.1277, 0.4299], ["Al", 0.9167, 0.3085, 0.808], ["O", 0.9139, 0.3004, 0.6288], ["Al", 0.7531, 0.5316, 0.8129], ["O", 0.895, 0.8223, 0.877], ["O", 0.5404, 0.6919, 0.9623], ["O", 0.7226, 0.2957, 0.9041], ["O", 0.0644, 0.7624, 0.7424], ["O", 0.6201, 0.6303, 0.4238], ["O", 0.6938, 0.7672, 0.7397], ["B", 0.9767, 0.2687, 0.6623], ["O", 0.6641, 0.1218, 0.9791], ["O", 0.0377, 0.2658, 0.7741], ["O", 0.4884, 0.3801, 0.7362], ["O", 0.3773, 0.3777, 0.003], ["O", 0.5273, 0.3406, 0.8549], ["O", 0.8254, 0.6289, 0.7775], ["O", 0.5655, 0.5397, 0.9114], ["Al", 0.7492, 0.2289, 0.6843], ["O", 0.4825, 0.471, 0.4571], ["O", 0.4459, 0.2788, 0.589], ["O", 0.0529, 0.666, 0.5092], ["O", 0.9853, 0.8121, 0.9574], ["Al", 0.8712, 0.8611, 0.9264], ["O", 0.714, 0.6556, 0.6369], ["O", 0.9196, 0.497, 0.5212], ["O", 0.0098, 0.2023, 0.9634], ["O", 0.2588, 0.5045, 0.9503], ["B", 0.1176, 0.7467, 0.4849], ["O", 0.2673, 0.4051, 0.7067], ["B", 0.0656, 0.5474, 0.8059], ["O", 0.2719, 0.7692, 0.6723], ["O", 0.7341, 0.6672, 0.5504], ["O", 0.0767, 0.0717, 0.9127], ["Al", 0.2454, 0.3266, 0.6597], ["O", 0.2559, 0.1548, 0.7311], ["O", 0.634, 0.0427, 0.7424], ["Al", 0.373, 0.3614, 0.8337], ["Al", 0.3859, 0.307, 0.4988], ["Al", 0.1783, 0.7069, 0.7735], ["Al", 0.6849, 0.7538, 0.5928], ["O", 0.0724, 0.3897, 0.9094], ["Al", 0.6394, 0.4364, 0.8807], ["Al", 0.5242, 0.9284, 0.5122], ["O", 0.1463, 0.5302, 0.7748], ["B", 0.9864, 0.9378, 0.4917], ["B", 0.504, 0.9414, 0.5912], ["O", 0.7117, 0.5526, 0.9635], ["O", 0.0928, 0.8688, 0.487], ["B", 0.2946, 0.087, 0.8368], ["B", 0.7186, 0.2577, 0.7758], ["O", 0.8678, 0.3695, 0.428], ["O", 0.8276, 0.1831, 0.7774], ["O", 0.7927, 0.5017, 0.8651], ["O", 0.2457, 0.3536, 0.6092], ["O", 0.4515, 0.858, 0.7355], ["O", 0.3011, 0.2841, 0.4555], ["Al", 0.6189, 0.1309, 0.484], ["O", 0.0291, 0.5177, 0.4581], ["O", 0.1875, 0.1081, 0.8175], ["O", 0.1596, 0.8302, 0.8674], ["O", 0.5423, 0.8256, 0.5992], ["O", 0.3805, 0.1796, 0.8391], ["B", 0.1751, 0.8454, 0.6687], ["O", 0.5132, 0.9948, 0.8015], ["O", 0.665, 0.8879, 0.6731], ["O", 0.6703, 0.0112, 0.5188], ["O", 0.5303, 0.675, 0.6861], ["B", 0.6029, 0.5943, 0.9461], ["Al", 0.6756, 0.6994, 0.4976], ["Al", 0.2989, 0.4883, 0.7579], ["O", 0.7629, 0.3726, 0.7947], ["Al", 0.9511, 0.4604, 0.8768], ["O", 0.1023, 0.2336, 0.6671], ["O", 0.3897, 0.2335, 0.67], ["O", 0.7109, 0.3907, 0.5698], ["Al", 0.5011, 0.1953, 0.6314], ["O", 0.781, 0.7505, 0.4619], ["O", 0.3202, 0.9708, 0.851], ["O", 0.0297, 0.0496, 0.7272]]}, "definitions": "The barrier for holes is the channel's valence edge less the insulator's, and that for electrons is the insulator's conduction edge less the channel's. By our own rule, the glass's valence edge passes over one filled level for every 20 anions, which in oxides usually puts it 0.2 to 0.7 eV under the highest, and with nitrogen can put it further. Its conduction edge passes over up to as many empty levels that are spread over fewer than ten atoms.", "run_times": ["r²SCAN and HSE06 on the channel's crystal in our DFT code (8 atoms): 26 s on 16 vCPUs (Intel Xeon).", "melt, quench and vibrations of the glass with PET-MAD, 6 runs (125 atoms): 1,230 to 2,895 s each on 4 vCPUs (AMD EPYC, Intel Xeon).", "r²SCAN relaxation of the glass in our DFT code, 6 runs (125 atoms): 151 to 278 s each on 16 vCPUs (AMD EPYC).", "levels of the glass in our DFT code, once with HSE06 and twice with dielectric-dependent PBE0, 6 runs (125 atoms): 172 to 465 s each on 16 vCPUs (AMD EPYC, Intel Xeon).", "melt and quench of the insulator on the channel with PET-MAD, 10 runs (244 atoms): 619 to 1,450 s each on 16 vCPUs (AMD EPYC, Intel Xeon).", "r²SCAN relaxation of the stack in our DFT code, 10 runs (244 atoms): 80 to 220 s each on 16 vCPUs (AMD EPYC, Intel Xeon)."]}